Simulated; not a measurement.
{"title": "Selective deposition: MoCl₅ [molybdenum pentachloride] on a layer of the inhibitor Hhfac [hexafluoroacetylacetone (enol)] on amorphous Si₃N₄ with 4.3 NH₂ and 4.3 NH per nm²", "layer": {"each_molecule_binds_by": "Hhfac + NH₂* → C₅HO₂F₆* + NH₃", "molecules_in_the_full_cell": 2, "molecules_per_nm2": 1.7, "note": "The layer is taken as given here, whether or not it would form and last at a process's temperature."}, "notation": "A star marks what is bound to the surface, and an inhibitor's group is written as its formula in square brackets.", "series": [{"series": "Selective deposition: MoCl₅ [molybdenum pentachloride] on a layer of Hhfac [hexafluoroacetylacetone (enol)] on each surface", "what_changes": "the surface"}, {"series": "Selective deposition: each precursor on a layer of Hhfac [hexafluoroacetylacetone (enol)] on amorphous Si₃N₄ with 4.3 NH₂ and 4.3 NH per nm²", "what_changes": "the precursor"}, {"series": "Selective deposition: MoCl₅ [molybdenum pentachloride] on a layer of each inhibitor on amorphous Si₃N₄ with 4.3 NH₂ and 4.3 NH per nm²", "what_changes": "the inhibitor"}], "method": {"slab": "The slab was cut from a glass that learned NEP potentials quenched from the melt, and that r²SCAN+rVV10 relaxed to zero stress. Its lower part is held, and the cut bonds there are capped with H. The learned PET-MAD-S 1.6 annealed both the glass and the slab's top, and r²SCAN+rVV10 then chose among several forms. Learned potentials proposed the layer's packing. For this record DFT relaxed all but the 39 held atoms of the slab's 127 (Si₃₁C₁₀H₂₆N₄₄O₄F₁₂), in a periodic cell of 10.73 by 10.87 Å at 87° (1.16 nm²) that is 27.5 Å high. Those atoms and that height are the full layer's.", "dft": "Plane-wave PAW DFT, with a cutoff of 570 eV (around which the plane waves fade out), the Γ point alone, Gaussian smearing of 0.01 eV and a dipole correction. Each gas is one molecule in a box, at the same cutoff. Structures were converged on r²SCAN+rVV10's own forces, to 0.05 eV/Å, or at worst 0.1, unless a doubt says otherwise, by our optimiser, in which a learned potential only chooses the next point. Each energy is then a single point with a search for lower electronic states, magnetic ones included. The values in HSE06-D3(BJ), optB88-vdW and rev-vdW-DF2 are such single points on r²SCAN+rVV10's structures, and not those methods' own minima or saddles.", "search": "The structures were proposed by the potential PET-MAD (PET-MAD-S 1.6, learned from r²SCAN without spin), with D3(BJ) added. For binding, the whole precursor was dropped on the layer from up to 32 starts, and the lowest were briefly annealed with the layer. A reaction's own start counts as bound too, unless the potential's way in to it has a hump that would hinder it. A lower start behind such a hump is noted, or listed as a reaction if it binds by over 1.8 eV. Each search's energies count from the lowest, in DFT, of a few forms of the layer alone, among them any lower one that it had itself made. These reactions were searched, unless a note says otherwise: the sort that is fastest on the clean face and up to two others, at the roomiest places that the layer leaves, and the likeliest of a few sorts of attack on the inhibitor. For each, the precursor was lowered into the layer from up to 32 starts, held with its bonds half made, and annealed. The lowest structures were climbed to saddles, or scanned along those bonds. Where the top was low, the precursor was also drawn back out by stages, to look for a higher point on its way in. DFT then converged the best path's top and its products, but didn't follow the path between them. A saddle has a negative curvature in DFT along the reacting bonds, and may have soft unstable motions besides. Where none was reached, the top is a structure that springs held, without the springs' energy, which can lie above or below the true saddle. Where the way in has a top too, the values are for the one whose free energy at 500 K is estimated to be higher, and each rate takes whichever is higher by its own method and temperature. A second learned potential also annealed some of the best structures, and its structure is used where DFT found that clearly lower. A lower pose or path, or another reaction altogether, may exist.", "warnings": "The optimiser's points go through the program's interface for dynamics, which can warn of a trajectory's energy whenever the search jumps to an unrelated structure. A real change of electronic state at a given structure shows against its single point, and is then listed as a doubt.", "states": "All of these are r²SCAN+rVV10's, unless a key names another method. An atom's number is its place in the cell, and a bonded neighbour is any atom within about 1.3 times the sum of the covalent radii, which at a saddle can be a mere contact. Energies count from the surface before the step, with any arriving gas far away. Atoms' moments are Hirshfeld's. A slab's gap and edges are those of the whole thin slab at its k-points, surface states and underside included, so they aren't the material's own. The dipole is the whole cell's, and is positive where its positive end is on top. The room above a site is the mean distance to the inhibitors' nearest heavy atom from points 1.5, 3 and 4.5 Å above it, each counted up to 6 Å. Positions are those of the precursor and the atoms that hold it, with the vacuum along +z.", "rates": "Rates are by transition-state theory, from each named method's energies on r²SCAN+rVV10's structures, with a value for each temperature. The spread is the range of the methods' logarithms. rev-vdW-DF2 and optB88-vdW are close kin, so their agreement shows little. Gases are ideal, with their translation, rigid rotation, symmetry number and spin. Calculated vibrations are r²SCAN+rVV10's harmonic ones, of the whole molecule and of the surface's light atoms that it engages. A small imaginary one counts as real, and any under 50 cm⁻¹ is raised to that. Vibrations from the clean face are r²SCAN+rVV10's harmonic ones for the same sort of state without the inhibitor, so they leave out any entropy that crowding takes. Estimated vibrations come from a rule of ours, which turns a gas's rigid motions into soft vibrations and is fitted to calculated ones, so their prefactors are only typical ones. On 919 calculated states, most of them outside that fit, it misses the free energy's thermal part by 12% on average (about 13-fold in a rate at 280 °C), and by far more with bulky ligands, so it's shifted to match a like calculated state where there is one. Every site is taken to cover 0.2 nm², to match the calculated one, to ignore its neighbours and to trap each molecule that strikes it while it's empty. Desorption follows from that by detailed balance. “At once” marks a constant over kT/h, about 10¹³ s⁻¹, where this theory fails and no spread is given. A reaction's rate is how fast an unreacted site is converted for good, if that were its only reaction. A product can fall back until its by-product leaves, or until a further step uses it up, which is assumed to take a second. Only the time that a site spends unreacted is counted, so a rate can exceed that step's. The rate includes the wait for a molecule, so it can't exceed the collisions, and methods that all reach that limit may still differ on the barrier. Tunnelling, other conformers and a weakly bound molecule's free gliding are left out, so the spread isn't the whole error. These are single steps on an ideal face, and not rates of growth."}, "known_errors": ["This method's transition states missed our check against measurements: r²SCAN+rVV10 put 18 of 19, mostly of small molecules on silicon and metals, lower against the gas than experiments do, and was off by 0.38 eV on average (76% of their mean size, or 3.7 decades in a rate at 250 °C), and rev-vdW-DF2 by 0.30 eV (59%). A second check judged r²SCAN+rVV10's mean errors by pass marks that we fixed beforehand. Its measurements are mostly of small molecules, and its desorptions mostly of weakly bound ones, near 200 K. The 55 free-energy barriers to desorption from metals were 22% off, mostly too high, which passes, but is no better than guessing one value for all (rev-vdW-DF2 was 30% off, mostly too low, and misses). Without Au and Ag r²SCAN+rVV10's error is 32%, which would miss. The 31 on bare oxides and graphite were 18% off, which passes (rev-vdW-DF2 was 29% off, and misses). The 20 prefactors of desorption were 1.5 decades off, mostly too high, which only just passes, but is no better than guessing one value for all. The 16 free-energy barriers to a first reaction on metals were 26% off, mostly too low, which misses (rev-vdW-DF2 was 26% off, mostly too low, and misses). The 14 free-energy barriers to a layer's decomposition on metals were 51% off, mostly too high, which misses, and is no better than guessing one value for all (rev-vdW-DF2 was 50% off, and misses). The worst was four times too high, in a perfect layer that left its fragments no free site, and 3 more layers gave no value. The 10 chances that a precursor reacts at a collision were 4.2 decades off, too high in 8, which misses, and is no better than guessing one value for all (rev-vdW-DF2 was 4.0 decades off, too high in 8, and misses). About half of those references are our estimates from the dose that saturates a face, whereas the calculation is for its best site. The 12 chances that H₂ or CH₄ reacts at a collision with a metal were 1.6 decades off, too high in 12, which passes (rev-vdW-DF2 was 1.0 decades off, too high in 10, and passes). The 43 full layers' densities were 27% off, which misses. On metals the outcome was right for 42 of 43 molecules that react on heating, and 18 of 27 that leave whole, which misses. Another 5 of its slowest cases hadn't ended. No rate was checked for a precursor of Mo, Ru or Hf, on a native oxide, or for any precursor on a layer.", "The layer is one packing in a small periodic cell, on an ideal slab, and a missing molecule repeats in every cell. A real layer has a range of gaps, and boundaries and dirt, and can spread aside to make room. A co-reactant can also change it, as by hydrolysing a silane's remaining ligands. So these numbers don't say whether a real film grows. No barrier in a layer has been checked against a measurement.", "Forty cases on layers were searched again, from another seed and with twice the effort. In r²SCAN+rVV10, 76 bound states moved by 0.06 eV on average (5% of the binding), and three were lower by 0.2 to 0.9 eV. 126 reactions' tops moved by 0.15 eV (13% of their mean distance from the gas's level): 12 were lower by 0.2 to 1.3 eV, and 14 higher by 0.2 to 1.0. So the fastest rate at 250 °C moved over a hundredfold on 17 of 75 faces. Both searches share their potentials and their rules for sites, and can miss the same path.", "Outside the rates, energies are electronic ones, extrapolated to no smearing, with no zero-point, thermal or entropy terms and no spin–orbit coupling. They hold for this slab and coverage, and the slab's size wasn't varied for this case.", "These are calculated steps on ideal slabs, and no forecast of whether or where a film grows, even where the methods agree. A rule that we built on such steps called 22 of 50 published cases of selective deposition rightly (44%), where always saying “no selectivity” gets 25.", "The Si₃N₄ slab isn't in its lowest form. The values here count from the slab as it was prepared, unless they say otherwise."], "doubts": ["This is one patch of 1.2 nm² of one glass, whose sites differ from each other and from other patches'. Its top has tetrahedra that share an edge, which may be unusually reactive."], "on_the_full_layer": {"the_layer_alone": {"room_above_the_roomiest_site_Å": 2.5, "gap_eV": {"r²SCAN+rVV10": 1.52, "HSE06-D3(BJ)": 2.53}, "band_edges_from_the_vacuum_eV": {"r²SCAN+rVV10": {"highest_filled": -5.36, "lowest_empty": -3.85}, "HSE06-D3(BJ)": {"highest_filled": -5.97, "lowest_empty": -3.43}}, "dipole_e_Å": -0.03}, "binding": {"value": {"quantity": "adsorption energy of the whole precursor, which is negative where it binds", "eV": {"r²SCAN+rVV10": -0.66, "HSE06-D3(BJ)": -0.51, "optB88-vdW": -0.8, "rev-vdW-DF2": -0.49}, "agreement": "The slab's 4 methods with dispersion agree on the sign, and span 0.31 eV, or 47% of r²SCAN+rVV10's value."}, "held_by": "no bond or hydrogen bond, going by distances", "shortest_distances_Å": {"its Cl to the face's H": 2.66}, "height_of_its_Mo_above_the_undisturbed_layer's_highest_heavy_atom_Å": -0.4, "bader_charge_of_the_bound_molecule_e": -0.2, "notes": ["HSE06-D3(BJ)'s values are less sure, since the program warned of the bound precursor (gap may close, unstable filling)."]}, "reactions": [{"sort": "exchange of its Cl with the face's N–H", "equation": "N–H* + MoCl₅ → N–MoCl₄* + HCl"}, {"sort": "an attack at the O that anchors the inhibitor, with a ligand going to the face's Si", "equation": "[C₅HF₆O₂]* + MoCl₅ → Cl* + [C₅HF₆O₂]MoCl₄"}], "not_searched": ["The clean face's reaction MoCl₅ → MoCl₅*, with new covalent bonds wasn't searched here."], "rates": {"celsius": [250, 400, 550], "gas_pressure_Pa": 10, "log10_collisions_with_a_site_per_second": [4.1, 4.1, 4.0], "the_whole_molecule": {"vibrations": "estimated", "entropy_of_adsorption_J_per_mol_K_at_400_C_and_1_bar": -166, "desorption": {"log10_prefactor_per_second_at_400_C": 16.5, "arrhenius_activation_energy_eV_at_400_C": {"r²SCAN+rVV10": 0.51, "optB88-vdW": 0.65}, "log10_rate_constant_per_second": {"r²SCAN+rVV10": [11.6, 12.7, "at once"], "rev-vdW-DF2": ["at once", "at once", "at once"], "optB88-vdW": [10.2, 11.7, 12.5], "HSE06-D3(BJ)": [13.0, "at once", "at once"]}}, "log10_share_of_sites_taken_if_it_did_not_react": {"r²SCAN+rVV10": [-7.4, -8.6, -9.3], "rev-vdW-DF2": [-9.0, -9.9, -10.4], "optB88-vdW": [-6.1, -7.6, -8.5], "HSE06-D3(BJ)": [-8.8, -9.7, -10.2], "spread": [2.9, 2.3, 1.9]}}, "reactions": [{"equation": "N–H* + MoCl₅ → N–MoCl₄* + HCl"}, {"equation": "[C₅HF₆O₂]* + MoCl₅ → Cl* + [C₅HF₆O₂]MoCl₄, where the inhibitor's group is in square brackets", "vibrations": "estimated", "over_its_transition_state_from_the_bound_molecule": {"log10_prefactor_per_second_at_400_C": 11.5, "log10_rate_constant_per_second": {"r²SCAN+rVV10": [-11.3, -6.2, -3.0], "rev-vdW-DF2": [-9.7, -5.0, -2.0], "optB88-vdW": [-9.9, -5.1, -2.1], "HSE06-D3(BJ)": [-11.2, -6.1, -2.9], "spread": [1.6, 1.2, 1.0]}}, "log10_rate_per_site_per_second_if_it_were_the_only_reaction": {"r²SCAN+rVV10": [-18.7, -14.8, -12.3], "rev-vdW-DF2": [-18.7, -14.9, -12.4], "optB88-vdW": [-15.9, -12.7, -10.6], "HSE06-D3(BJ)": [-20.0, -15.9, -13.2], "spread": [4.1, 3.2, 2.6]}}]}}, "on_the_layer_with_one_molecule_missing": {"the_layer_alone": {"room_above_the_roomiest_site_Å": 4.8, "gap_eV": {"r²SCAN+rVV10": 1.83, "HSE06-D3(BJ)": 2.85}, "band_edges_from_the_vacuum_eV": {"r²SCAN+rVV10": {"highest_filled": -5.08, "lowest_empty": -3.25}, "HSE06-D3(BJ)": {"highest_filled": -5.68, "lowest_empty": -2.84}}, "dipole_e_Å": 0.13}, "binding": {"value": {"quantity": "adsorption energy of the whole precursor, which is negative where it binds", "eV": {"r²SCAN+rVV10": -1.26, "HSE06-D3(BJ)": -1.46, "optB88-vdW": -1.33, "rev-vdW-DF2": -1.09}, "agreement": "The slab's 4 methods with dispersion agree on the sign, and span 0.37 eV, or 29% of r²SCAN+rVV10's value."}, "held_by": "bonding of its Mo to the face's N and hydrogen bonding of its Cl to the face's H", "shortest_distances_Å": {"its Cl to the face's H": 2.37, "its Mo to the face's N": 2.27}, "height_of_its_Mo_above_the_undisturbed_layer's_highest_heavy_atom_Å": -1.2, "bader_charge_of_the_bound_molecule_e": -0.18}, "reactions": [{"sort": "exchange of its Cl with the face's N–H", "equation": "N–H* + MoCl₅ → N–MoCl₄* + HCl"}, {"sort": "an attack at the O that anchors the inhibitor, with a ligand going to the face's Si", "equation": "[C₅HF₆O₂]* + MoCl₅ → Cl* + [C₅HF₆O₂]MoCl₄"}], "not_searched": ["The clean face's reaction MoCl₅ → MoCl₅*, with new covalent bonds wasn't searched here."], "rates": {"celsius": [250, 400, 550], "gas_pressure_Pa": 10, "log10_collisions_with_a_site_per_second": [4.1, 4.1, 4.0], "the_whole_molecule": {"vibrations": "estimated", "entropy_of_adsorption_J_per_mol_K_at_400_C_and_1_bar": -193, "desorption": {"log10_prefactor_per_second_at_400_C": 18.0, "arrhenius_activation_energy_eV_at_400_C": {"r²SCAN+rVV10": 1.25, "rev-vdW-DF2": 1.08, "optB88-vdW": 1.32, "HSE06-D3(BJ)": 1.46}, "log10_rate_constant_per_second": {"r²SCAN+rVV10": [5.9, 8.6, 10.3], "rev-vdW-DF2": [7.5, 9.9, 11.3], "optB88-vdW": [5.2, 8.0, 9.8], "HSE06-D3(BJ)": [3.9, 7.1, 9.0], "spread": [3.6, 2.8, 2.3]}}, "log10_share_of_sites_taken_if_it_did_not_react": {"r²SCAN+rVV10": [-1.8, -4.5, -6.2], "rev-vdW-DF2": [-3.4, -5.8, -7.3], "optB88-vdW": [-1.1, -4.0, -5.8], "HSE06-D3(BJ)": [-0.2, -3.0, -5.0], "spread": [3.2, 2.8, 2.3]}}, "reactions": [{"equation": "N–H* + MoCl₅ → N–MoCl₄* + HCl"}, {"equation": "[C₅HF₆O₂]* + MoCl₅ → Cl* + [C₅HF₆O₂]MoCl₄, where the inhibitor's group is in square brackets", "vibrations": "estimated", "over_its_transition_state_from_the_bound_molecule": {"log10_prefactor_per_second_at_400_C": 13.2, "log10_rate_constant_per_second": {"r²SCAN+rVV10": [-6.4, -2.1, 0.7], "rev-vdW-DF2": [-6.5, -2.1, 0.7], "optB88-vdW": [-7.2, -2.6, 0.3], "HSE06-D3(BJ)": [-9.1, -4.1, -1.0], "spread": [2.7, 2.0, 1.7]}}, "log10_rate_per_site_per_second_if_it_were_the_only_reaction": {"r²SCAN+rVV10": [-8.2, -6.6, -5.5], "rev-vdW-DF2": [-9.8, -7.9, -6.6], "optB88-vdW": [-8.2, -6.6, -5.5], "HSE06-D3(BJ)": [-9.3, -7.1, -6.0], "spread": [1.6, 1.3, 1.1]}}]}}, "run_times": ["annealing of the layer with the learned potential PET-MAD and D3(BJ), 2 runs (116 to 127 atoms): 242 to 248 s each on 16 vCPUs (Intel Xeon).", "search for the precursor's poses on the layer with the learned potential PET-MAD and D3(BJ), 2 runs (122 to 133 atoms): 593 to 680 s each on 16 vCPUs (Intel Xeon).", "search for the precursor's reaction in the layer with the learned potential PET-MAD and D3(BJ), 4 runs (122 to 133 atoms): 2,196 to 3,089 s each on 16 vCPUs (Intel Xeon).", "r²SCAN+rVV10 relaxation of a molecule in the DFT code, with the learned potential PET-MAD choosing the steps, 2 runs (2 to 6 atoms): 24 to 93 s each on 8 vCPUs (AMD EPYC).", "r²SCAN+rVV10 single point of a molecule in the DFT code, with a search for lower electronic states, 2 runs (2 to 6 atoms): 28 to 97 s each on 8 vCPUs (AMD EPYC).", "r²SCAN+rVV10 relaxation, with the learned potential PET-MAD choosing the steps, 20 runs (103 to 133 atoms): 25 to 1,087 s each on 16 vCPUs (AMD EPYC, Intel Xeon).", "anneals by molecular dynamics, and relaxations with a learned potential, and not DFT, 6 runs (122 to 133 atoms): 63 to 163 s each on one shared H100.", "r²SCAN+rVV10 single point, with a search for lower electronic states, 17 runs (103 to 133 atoms): 48 to 580 s each on 16 vCPUs (AMD EPYC, Intel Xeon).", "r²SCAN+rVV10 search for a saddle in the DFT code, with the learned potential PET-MAD choosing the steps, 7 runs (122 to 133 atoms): 237 to 1,667 s each on 16 vCPUs (AMD EPYC, Intel Xeon).", "r²SCAN+rVV10 relaxation of a molecule in the DFT code, with the learned potential PET-MAD choosing the steps, 3 runs (19 atoms): 136 to 379 s each on 16 vCPUs (AMD EPYC).", "r²SCAN+rVV10 single point of a molecule in the DFT code, with a search for lower electronic states, 3 runs (19 atoms): 67 to 114 s each on 16 vCPUs (AMD EPYC, Intel Xeon).", "rev-vdW-DF2 single point, with a search for lower electronic states, 3 runs (116 to 127 atoms): 31 to 70 s each on 16 vCPUs (AMD EPYC, Intel Xeon).", "optB88-vdW single point, with a search for lower electronic states, 3 runs (116 to 127 atoms): 31 to 128 s each on 16 vCPUs (AMD EPYC, Intel Xeon).", "HSE06-D3(BJ) single point, with a search for lower electronic states, 3 runs (116 to 127 atoms): 15 to 20 s each on one H100.", "rev-vdW-DF2 single point of a molecule in the DFT code, with a search for lower electronic states, 2 runs (2 to 6 atoms): 21 to 44 s each on 8 vCPUs (AMD EPYC, Intel Xeon).", "optB88-vdW single point of a molecule in the DFT code, with a search for lower electronic states, 2 runs (2 to 6 atoms): 24 to 38 s each on 8 vCPUs (AMD EPYC).", "HSE06-D3(BJ) single point of a molecule in the DFT code, with a search for lower electronic states, 3 runs (6 to 19 atoms): 21 to 24 s each on one H100.", "HSE06-D3(BJ) single point of a molecule in the DFT code, with a search for lower electronic states (2 atoms): 23 s on 8 vCPUs (AMD EPYC).", "rev-vdW-DF2 single point of a molecule in the DFT code, with a search for lower electronic states, 2 runs (19 atoms): 55 to 57 s each on 16 vCPUs (AMD EPYC).", "optB88-vdW single point of a molecule in the DFT code, with a search for lower electronic states, 2 runs (19 atoms): 72 s each on 16 vCPUs (AMD EPYC).", "rev-vdW-DF2 single points on 7 structures in the DFT code, with a search for lower electronic states, 2 runs (122 to 133 atoms): 480 to 599 s each on 16 vCPUs (AMD EPYC).", "optB88-vdW single points on 7 structures in the DFT code, with a search for lower electronic states, 2 runs (122 to 133 atoms): 457 to 597 s each on 16 vCPUs (AMD EPYC).", "HSE06-D3(BJ) single points on 7 structures in the DFT code, with a search for lower electronic states, 2 runs (122 to 133 atoms): 164 to 196 s each on one H100.", "r²SCAN+rVV10 force constants by finite differences in the DFT code, 4 runs (116 to 133 atoms): 147 to 5,896 s each on 16 vCPUs (AMD EPYC, Intel Xeon).", "r²SCAN+rVV10 force constants by finite differences in the DFT code (6 atoms): 940 s on 8 vCPUs (Intel Xeon).", "search for a free molecule's chelates with the learned potential PET-MAD and D3(BJ), 2 runs (19 atoms): 64 to 109 s each on 8 vCPUs (AMD EPYC, Intel Xeon)."]}